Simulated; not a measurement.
{"material": "amorphous Mo₆₀W₄₀", "nominal_atomic_percent": {"Mo": 60.0, "W": 40.0}, "how_its_cells_were_made": "The learned potential PET-MAD-S 1.6 cooled 6 melts of about 100 atoms (starting temperature 2500 to 2600 K) at 20 to 180 K/ps, with its pressure corrected to DFT's, to 45% of their starting temperature, and then to 300 K in a few ps. VASP, in r²SCAN at one k-point, without spin, then relaxed each glass's atoms and volume at 0 K. So fast a quench leaves more disorder than a real glass has, and the composition may really crystallise or unmix.", "cell": "Number 4 of 4. One cell's values scatter about the glass's.", "atoms_in_the_cell": {"Mo": 60, "W": 40}, "structure": {"method": "A learned potential's quench, relaxed in r²SCAN by VASP.", "cubic_cell_side_angstrom": 11.762, "positions_angstrom": {"Mo": [[11.05, 6.67, 2.13], [1.59, 8.04, 1.72], [10.51, 2.22, 11.64], [7.7, 4.91, 5.0], [8.42, 8.11, 1.6], [3.81, 0.97, 7.77], [6.08, 9.21, 2.41], [5.49, 4.63, 3.29], [10.2, 0.5, 6.66], [4.23, 6.77, 2.1], [11.44, 4.57, 0.23], [9.59, 10.0, 8.3], [4.56, 8.9, 9.97], [5.9, 0.2, 1.37], [1.95, 7.62, 8.93], [11.09, 9.39, 0.55], [1.73, 4.53, 5.55], [4.55, 1.96, 2.9], [11.05, 0.38, 2.11], [8.11, 9.39, 4.06], [8.36, 7.77, 6.49], [6.11, 1.76, 8.67], [2.15, 7.4, 6.29], [7.81, 11.64, 8.84], [1.0, 8.86, 4.44], [4.43, 4.71, 0.51], [6.54, 7.15, 4.03], [0.6, 11.32, 4.71], [0.5, 9.75, 7.19], [5.71, 9.3, 5.43], [5.37, 0.64, 5.76], [4.87, 3.42, 5.85], [2.11, 2.92, 0.38], [9.29, 4.41, 2.32], [0.54, 2.82, 9.66], [11.33, 7.11, 6.08], [7.26, 5.89, 1.6], [6.44, 4.13, 7.8], [9.24, 5.08, 7.05], [2.62, 10.24, 8.51], [7.9, 6.09, 9.35], [3.57, 5.4, 7.55], [0.08, 3.68, 2.61], [0.23, 7.19, 10.88], [8.67, 3.94, 11.51], [10.46, 4.81, 9.58], [3.23, 0.35, 0.77], [1.76, 1.36, 2.66], [4.9, 6.26, 9.49], [9.47, 6.51, 11.58], [3.98, 3.43, 9.36], [2.14, 3.08, 7.56], [3.61, 8.6, 3.87], [4.17, 6.14, 4.91], [0.59, 0.28, 11.67], [6.82, 11.63, 3.8], [2.31, 0.87, 9.89], [3.1, 10.51, 5.95], [6.28, 7.31, 11.47], [7.73, 10.9, 6.34]], "W": [[11.73, 9.76, 9.79], [4.1, 9.48, 0.97], [6.62, 3.2, 1.39], [9.61, 11.52, 11.15], [9.04, 2.44, 9.07], [2.1, 9.78, 11.18], [1.58, 10.49, 2.18], [9.54, 0.13, 4.2], [1.15, 0.67, 7.24], [8.93, 8.87, 10.61], [7.42, 1.3, 11.2], [2.92, 1.53, 5.17], [4.72, 11.46, 10.39], [10.19, 9.54, 5.68], [1.86, 5.5, 1.19], [11.0, 0.57, 9.11], [10.66, 9.46, 3.04], [3.17, 7.17, 11.36], [5.43, 10.63, 7.95], [4.03, 11.14, 3.46], [8.74, 1.73, 1.91], [7.04, 2.43, 4.0], [6.39, 4.08, 10.48], [2.95, 4.0, 3.26], [8.56, 10.75, 1.62], [6.78, 10.07, 11.43], [6.98, 8.54, 8.64], [7.9, 2.14, 6.58], [0.41, 2.16, 4.86], [1.99, 5.01, 10.14], [4.31, 8.21, 7.33], [10.33, 7.49, 8.57], [10.97, 3.02, 7.18], [10.91, 4.95, 4.81], [9.6, 2.75, 4.61], [6.23, 6.43, 6.8], [9.36, 7.02, 4.12], [0.54, 5.43, 7.86], [1.57, 6.3, 3.76], [4.75, 2.12, 11.43]]}}, "density": {"method": "The volume that VASP's r²SCAN gave after the learned potential's quench.", "known_error": "Against 31 measured amorphous metals it was 3% high on average, and its root-mean-square error in a change was 9%.", "g_per_cm3": 13.4}, "resistivity": {"method": "Calculated by the Kubo–Greenwood formula, in r²SCAN without spin, by our plane-wave PAW DFT code, at 500 eV on a shifted 3×3×3 mesh. The formula's delta function is broadened to a half-width of 0.1 eV at 1/e of its height. The conductivity is averaged over the axes. The structure is VASP's relaxed one, with no thermal motion, so the temperature enters only by the Fermi function. Spin–orbit coupling, localisation beyond the cell, and a real sample's impurities, voids and surfaces are left out.", "known_error": "It narrowly missed our bar on 93 measured amorphous metals with under 40% of Mn, Fe and Co. It was about 10% low on average, and the root-mean-square error of the logarithm was 26% (32% among films), against 53% for one constant. By a split made afterwards, the 71 that are based on transition metals give 21% against 28%, with 83% of clearly different pairs in the right order, where our bar is 85%. All ten that measure over 300 µΩ cm came out at 0.4 to 0.7 of that. Only one of the 93 held nitrogen, and none was a boride or phosphide of an early transition metal.", "cautions": ["Some of these results are doubtful; see the notes after them."], "at_300_k_microohm_cm": 119.0, "at_other_broadenings_microohm_cm": {"0.05 eV": 129.0, "0.2 eV": 112.0, "0.4 eV": 109.0}, "notes_on_the_results": {"cautions": ["In this cell, the program found no broadening at which the conductivity is level at 300 K.", "Among the checked alloys that were calculated at 100 to 200 µΩ cm, one constant did as well as this method (22%), so a small difference from another such alloy may not be real."]}}, "density_of_states": {"method": "Our sums over the same levels, in r²SCAN without spin, by our plane-wave PAW DFT code, each broadened by exp(−x²/s²) with s = 0.15 eV, and counting both spins.", "known_error": "It wasn't checked against measurements. A measured Sommerfeld coefficient is larger than the bare one, by the electrons' coupling to vibrations and spins.", "at_the_fermi_level_per_ev_and_atom": 0.77}, "run_times": ["r²SCAN ground state and Kubo–Greenwood sums in our DFT code (100 atoms): 321 s on 16 vCPUs (AMD EPYC)."]}